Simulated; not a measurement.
{"step": "NH3* + O* → NH2* + OH*", "face": "η₂-CuAl(001)", "about": "Part of a network of reactions for the thermal atomic layer deposition of CuAl on itself. The slab was cut from the crystal at rev-vdW-DF2's lattice (a = 12.064, b = 4.085, c = 6.914 Å), and is 11.3 Å thick, with its lowest 70% of atoms held and Al and Cu outermost. That cell is monoclinic, with β = 124.9°. In rev-vdW-DF2 it had the lowest surface energy of 43 endings of 6 low-index faces that aren't polar, each in its smallest cell, at chemical potentials midway between those of the film's equilibria with its two neighbouring solids. In rev-vdW-DF2's tests of this slab with Cl, CO and an adatom, a finer k-mesh than the energies' moved an energy of adsorption by up to 0.02 eV (1.6%), a wider cell (where the site was the same) by 0.01 eV (1.1%), and more held layers by 0.05 eV (3.6%), where the percentages are of those energies' mean size. The film is taken to be this form of the crystal, though it may grow in another, or be amorphous.", "method": "Plane-wave PAW DFT in our DFT code. rev-vdW-DF2 made the structures and vibrations, from starts that learned potentials proposed, and r²SCAN+rVV10, optB88-vdW and RPBE are single points on those structures. optB88-vdW is close kin to rev-vdW-DF2, so their agreement shows little, and RPBE has no dispersion, so it binds large fragments too weakly. A star marks what is adsorbed. Each fragment is alone in its cell on a clean face, where a film that grows is crowded and rough. Energies are electronic, with no zero-point energy unless they say so. The slab is Al60Cu55, with its lowest 80 atoms held, in a cell of 1.23 nm² by 27.5 Å, with a dipole correction. Its k-mesh is 2×2 shifted for structures and 3×3 shifted for energies, which are extrapolated from a Gaussian smearing of 0.2 eV. Each energy had a search for lower electronic states. rev-vdW-DF2's also tested for a magnet, and the other methods have spin only where it found one. Wavenumbers are with the slab held still, so by the reduced mass the stretch of a bond to one of its atoms is too low, by up to about half where that atom is much the lighter. Reactants and products are each at their lowest found, and apart, from runs that aren't among those timed here. Atoms count as bonded within 1.22 times the sum of their covalent radii plus 0.1 Å, and hollows of different stacking aren't told apart.", "search": "The learned potential PET-MAD began 18 scans and 40 guesses with the bonds half made, and refined the lowest, which it also tried at 24 other places. Another learned potential climbed from 32 copies of the lowest tops. DFT tried 1 of the lowest paths, and a lower one may exist. Moves between sites and conformers are taken to be faster than the step. One calculator jumped between all these structures, which is the likely cause of any warning on its trajectory's energy.", "known_errors": ["Against 15 barriers of small molecules on Ru, Rh, Ir and NiAl, derived from measurements (three are those of functionals that match molecular beams, one of them RPBE), the mean absolute error was 0.41 eV (46% of the mean size) in rev-vdW-DF2, 0.50 (55%) in r²SCAN+rVV10, 0.35 (39%) in optB88-vdW and 0.16 (18%) in RPBE. On average rev-vdW-DF2 put the 7 from the gas 0.56 eV (77%) too low, the 5 splittings on the surface 0.29 eV (31%) too low and the 3 recombinations 0.28 eV (22%) too high. In rev-vdW-DF2, 29 differences between them of over 0.2 eV (0.87 on average) were 58% off, and 86% had the right sign. So rev-vdW-DF2 missed our pass mark (0.2 eV and 25%, with differences under 50% off and 85% right in sign). RPBE met it. Trends between faces are barely tested. No measured case had a halogen, a precursor or a large ligand, or was on Mo or a silicide.", "A random 162 steps were searched again on PET-MAD alone, about three times as hard and from another seed. In rev-vdW-DF2 its top was over 0.1 eV lower (about 14% of a typical barrier) in 24, and that much higher in 11. Only 10 of the lower ones were converged saddles that lead to the products, and those were at most 0.5 eV lower.", "As a test of the program alone, VASP made r²SCAN+rVV10 single points on the same structures for 1099 steps of smaller fragments without spin. Its barriers differed from our DFT code's by a mean 0.004 eV (0.6% of their mean size), and by at most 0.03."], "outcome": "The top is a saddle that was converged on DFT's forces, with a negative curvature along its mode. DFT relaxations from its two sides gave the structures before and after it. Those could stop at 0.05 eV/Å, so either may be a shelf and no true minimum.", "top_above_the_reactants_eV": {"rev-vdW-DF2": -0.06, "r²SCAN+rVV10": -0.06, "optB88-vdW": -0.04, "RPBE": 0.05, "range": "0.11 eV, of values near zero (0.02 eV without RPBE)"}, "reaction_energy_eV": {"rev-vdW-DF2": -0.3, "r²SCAN+rVV10": -0.28, "optB88-vdW": -0.29, "RPBE": -0.25, "range": "0.05 eV, 18% of their mean size (0.02 eV without RPBE)", "signs": "agree"}, "rates": {"about": "By transition-state theory, at kT/h over the highest in free energy of the top and the two sides, with no tunnelling, diffusion or count of equivalent paths. Where two fragments meet, a constant is per site, and is to be multiplied by both coverages. The adsorbate's atoms vibrate harmonically on a rigid slab, with imaginary modes and those under 50 cm⁻¹ raised to that, which understates the entropy of what is loosely bound.", "°C": [200, 300, 400], "forward": {"rev-vdW-DF2_zero_point_change_to_the_top_eV": -0.12, "rev-vdW-DF2_prefactor_over_the_top_at_300_°C_per_s": "6.6e+11", "log10_rate_constant_per_s": {"rev-vdW-DF2": [13.0, 13.1, 13.1], "r²SCAN+rVV10": [13.0, 13.1, 13.1], "optB88-vdW": [13.0, 13.1, 13.1], "RPBE": [12.7, 12.5, 12.4], "range": [0.3, 0.6, 0.7], "range_without_RPBE": [0.0, 0.0, 0.0]}}, "backward": {"rev-vdW-DF2_zero_point_change_to_the_top_eV": -0.09, "rev-vdW-DF2_prefactor_over_the_top_at_300_°C_per_s": "3.3e+12", "log10_rate_constant_per_s": {"rev-vdW-DF2": [10.1, 10.8, 11.3], "r²SCAN+rVV10": [10.3, 11.0, 11.4], "optB88-vdW": [10.2, 10.9, 11.3], "RPBE": [10.3, 10.7, 11.0], "range": [0.2, 0.3, 0.4], "range_without_RPBE": [0.2, 0.2, 0.1]}}}, "in_rev-vdW-DF2": {"apart": {"NH3*": "N to 1 Al", "O*": "O to 2 Al", "NH2*": "N to 2 Al", "OH*": "O to 2 Al"}, "along_the_path": {"before": {"eV_against_the_top_on_the_structures_mesh": -0.26, "parting_N1–H3_Å": 1.06, "forming_H3–O5_Å": 1.79, "bonded": "N to 1 Al; O to 2 Al"}, "top": {"eV_against_the_top_on_the_structures_mesh": 0.0, "parting_N1–H3_Å": 1.44, "forming_H3–O5_Å": 1.14, "bonded": "N to 1 Al; O to 2 Al"}, "after": {"eV_against_the_top_on_the_structures_mesh": -0.01, "parting_N1–H3_Å": 1.66, "forming_H3–O5_Å": 1.05, "bonded": "N to 1 Al; O to 2 Al"}}, "at_the_top": {"bonds_to_the_slab_Å": {"N1–Al(s)": [1.92], "O5–Al(s)": [1.87, 1.9]}, "own_bonds_Å": {"N1–H2": 1.02, "N1–H4": 1.02, "H3–O5": 1.14}, "bader_charge_e": -1.71, "bader_charges_e": {"N1": -1.4, "H2": 0.35, "H3": 0.56, "H4": 0.34, "O5": -1.56}, "work_function_eV": {"clean": 4.09, "with_it": 3.96}, "largest_move_of_a_slab_atom_Å": 0.7, "wavenumbers_cm-1": "413i 138 207 362 430 447 484 709 713 847 1308 1509 1510 3357 3440", "structure_Å": "N1 0.00 0.00 1.96; H2 0.39 0.66 2.65; H3 -1.39 0.28 1.74; H4 0.08 -0.94 2.37; O5 -2.46 0.36 1.33; Al(s) 0.70 0.23 0.19; Al(s) -2.70 1.88 0.22; Al(s) -2.62 -1.12 0.21"}}, "notes": ["In rev-vdW-DF2, r²SCAN+rVV10, optB88-vdW the top lies below the reactants or the products, so the barrier is only the rise to the higher of those."], "notes_on_the_results": {"doubts": ["The minimum just before the top, with the reactants side by side, lies 0.32 eV below them apart, so the barrier from there is that much higher."]}, "run_times": ["a search for a fragment's poses with the learned potential PET-MAD (119 atoms): 236 s on 16 vCPUs (AMD EPYC).", "a search for a step's saddles with the learned potential PET-MAD (120 atoms): 1,371 s on 16 vCPUs (AMD EPYC).", "rev-vdW-DF2 search for a saddle and its ends in our DFT code, with the learned potential PET-MAD choosing the steps (120 atoms): 572 s on 16 vCPUs (AMD EPYC).", "rev-vdW-DF2 relaxation of a slab in our DFT code (115 atoms): 109 s on 16 vCPUs (Intel Xeon).", "rev-vdW-DF2 single point on a slab in our DFT code, with a search for lower electronic states, 3 runs (115 to 120 atoms): 61 to 696 s each on 16 vCPUs (Intel Xeon).", "r²SCAN+rVV10 single point on a slab in our DFT code, with a search for lower electronic states, 2 runs (115 to 120 atoms): 171 to 265 s each on 16 vCPUs (AMD EPYC, Intel Xeon).", "optB88-vdW single point on a slab in our DFT code, with a search for lower electronic states, 2 runs (115 to 120 atoms): 90 to 266 s each on 16 vCPUs (AMD EPYC, Intel Xeon).", "RPBE single point on a slab in our DFT code, with a search for lower electronic states, 2 runs (115 to 120 atoms): 43 to 65 s each on 16 vCPUs (AMD EPYC).", "searches for saddles and their ends with a learned potential, and not DFT (120 atoms): 30 s on one shared H100.", "rev-vdW-DF2 force constants of an adsorbate by finite differences in our DFT code (120 atoms): 637 s on 16 vCPUs (AMD EPYC)."]}